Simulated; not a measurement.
{"formula": "BaUZrS6", "space_group": "P-31c", "property": "electric field gradients and quadrupole couplings", "method": {"name": "r²SCAN+rVV10", "program": "dft", "known_error": "In our tests on 74 crystals, 83 quadrupole couplings of various elements lay typically 10% from the measured ones, and within 25% four times in five, though small ones can be far off."}, "notes": ["The gradients are for atoms at rest. Vzz is the tensor's principal value of largest size. A coupling is the size of eQVzz/h, for the isotope's tabulated quadrupole moment Q (Stone, IAEA, INDC(NDS)-0833, 2021). The gradients are calculated with harder PAW data than usual, which can change the gradients at elements other than U by about a tenth.", "Spin–orbit coupling is left out, which can move the gradients at and beside U. In our tests it moved some heavy elements' by next to nothing, and Bi's in Bi₂Se₃ by over half.", "The remaining notes are on the crystal's structure and ground state.", "The gap in r²SCAN+rVV10 is typically 20 to 30% too narrow, by our tests.", "With spin–orbit coupling a gap in r²SCAN+rVV10 is usually too narrow, so it needn't be nearer the real one than the gap without."], "values": {"sites": {"Ba": {"Vzz_1e21_V_per_m2": -0.42, "asymmetry": 0.0, "isotope": "137Ba", "quadrupole_coupling_size_MHz": 2.38, "highest_NQR_line_MHz": 1.19}, "U": {"Vzz_1e21_V_per_m2": -10.4, "asymmetry": 0.0, "Vzz_axis": "along c"}, "Zr": {"Vzz_1e21_V_per_m2": -3.81, "asymmetry": 0.0, "isotope": "91Zr", "quadrupole_coupling_size_MHz": 16.2, "highest_NQR_line_MHz": 4.87}, "S": {"Vzz_1e21_V_per_m2": 1.58, "asymmetry": 0.59, "isotope": "33S", "quadrupole_coupling_size_MHz": 2.64, "highest_NQR_line_MHz": 1.4}}}, "structure": {"cell": {"a": 6.672, "c": 13.101}, "sites": [["Ba", "2b", 0, 0, 0], ["U", "2c", "1/3", "2/3", 0.25], ["Zr", "2d", "2/3", "1/3", 0.25], ["S", "12i", 0.0009, 0.3883, 0.1361]], "relaxed_in": "r²SCAN+rVV10", "starting_structure": "a calculated one from the Alexandria database"}, "ground_state": {"method": "r²SCAN+rVV10", "program": "dft", "energy_above_hull_meV_per_atom": 104, "magnetic_order": "none"}, "run_times": {"this_property": ["r²SCAN+rVV10 single point with electric field gradients (18 atoms, 108 k-points, 800 eV cutoff): 48 s on 16 vCPUs (Intel Xeon)."]}}